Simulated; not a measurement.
{"material": "amorphous SiO₂/largely crystalline HfO₂ with an oxide layer of 75% Te and 25% Sr", "family": "dipole layers between amorphous silica and largely crystalline hafnia", "design": {"dopant": "Sr", "codopant": "Te", "share": 75}, "added_cations_1e14_per_cm2": {"Sr": 1.81, "Te": 5.44}, "method": "Learned potentials made this structure. NEP89 quenched the two films, and PET-MAD relaxed them, and then, with every mass set to 25 u, melted the middle of the stack at 5000 K, held it at 3200 K for 4.5 ps, cooled it to 1400 K in 9 ps and then to 100 K, and relaxed it. r²SCAN at 500 eV (PAW, Γ point, dipole correction) then relaxed it for up to 12 steps, towards 0.12 eV/Å. Atoms tagged 0 stayed where the potentials put them, and those tagged 2 moved as one body. The undoped stacks' and crystalline oxides' values were calculated beforehand in the DFT code, with the same PAW files. A threshold shift is the vacuum step of a blank, which is the same stack with a layer of HfO₂, less this stack's.", "check_against_measurements": "This method missed its check: for six elements, differences between mean shifts were 0.32 V off, where 0.25 was allowed and predicting no change gives 0.44. That supports a large change's direction, and not its size. The other quantities are unchecked. Measured with Sr alone, in other stacks: the most negative of five caps of unknown dose (Kirsch et al., Applied Physics Letters, 2008), whose shifts were 0.25 to 0.6 V in size (Sivasubramani et al., VLSI Symposium 2007). No measured shift was compared for Te.", "limits": "There is no silicon channel, gate metal or fixed charge, and the layer was put at the interface by hand. The potentials have no explicit long-range electrostatics. PET-MAD's energies favour large dipoles more than r²SCAN's do, so it probably exaggerates differences between layers. The slab's free faces can set its gap. The melt's height is fixed by an assumed volume for each oxide, which the added thickness mostly repeats.", "note": "This is one small glass. Its step scatters from glass to glass by 0.6 to 1.2 V, depending on the layer, so only the mean of many is a prediction. A state's shares are as the DFT code divides it among the atoms, and another division would give other shares.", "zero_of_the_shifts": "The blank only adds HfO₂ to HfO₂, which should shift nothing, yet its vacuum step lies 0.26 ± 0.05 V from that of the stack with no layer, for an unknown cause. So the zero of these shifts is unsure by about that much, and those from the blank were mostly more negative than the measured ones.", "threshold_shift_of_all_cells_V": {"mean": -0.873, "standard_error": 0.079, "cells": 127, "mean_from_the_stack_with_no_layer": -0.61}, "r2SCAN": {"vacuum_step_hafnia_less_silica_eV": -0.659, "slab_gap_eV": 3.487, "highest_filled_state_shares": {"Si": 0.0, "O": 0.95, "Hf": 0.05, "Te": 0.0, "Sr": 0.0}, "lowest_empty_state_shares": {"Si": 0.01, "O": 0.46, "Hf": 0.08, "Te": 0.45, "Sr": 0.0}, "threshold_shift_V": -1.363, "largest_force_left_eV_per_angstrom": 0.096, "dopants": {"Sr": {"effective_coordination_number": 6.28, "oxygen_bond_angstrom": 2.498, "share_of_its_oxygens_on_Si": 0.23, "share_of_its_oxygens_on_Hf": 0.69}, "Te": {"effective_coordination_number": 3.31, "oxygen_bond_angstrom": 1.933, "share_of_its_oxygens_on_Si": 0.17, "share_of_its_oxygens_on_Hf": 0.61}}, "Si_O_Si_bridges": 44, "oxygens_on_one_Si": 8, "O_O_bonds": 0}, "structure_from_the_learned_potentials": {"cell_angstrom": [10.5, 10.5, 30.0], "elements": "Si O Si O Si O Si Si O O O Si O Si O O O Si O O O O Si O Si O O O O Si O O O O O O Si Si Si Si Si O O O O O Si O O O O O O O O O Si O O O Si Si O O O Si O Si O O Si Si O O Hf Hf O O Hf O Hf O O O O Hf Hf O Hf O Hf O O Hf O O O O O Hf O Hf O O O O Hf O O O O Hf O O Hf O O Hf Hf O O Hf O Hf Hf O Hf O O O Hf O O O Hf O O O O O O Hf Hf O O Te O Te Te O O Sr O O Te O O Te O Te O Sr O O O O", "tags": "0101000011111101111111011001100100101110100001111000001000010100110100101212211221211221122211122111212111112212111122111222121212212212221212221111111111111111111111", "positions_angstrom": [[3.743, 9.258, 7.32], [5.734, 3.316, 10.824], [0.996, 9.025, 6.479], [1.845, 5.734, 11.768], [5.669, 6.847, 7.487], [3.729, 0.395, 7.534], [1.188, 6.043, 6.16], [9.689, 3.949, 5.928], [4.802, 1.007, 17.006], [1.712, 8.137, 12.889], [9.963, 6.344, 19.056], [8.696, 1.524, 9.326], [1.168, 7.757, 10.312], [3.202, 8.597, 13.341], [6.398, 7.084, 8.912], [7.246, 5.362, 10.667], [9.956, 1.385, 12.847], [1.28, 2.824, 16.13], [0.433, 4.56, 9.879], [9.046, 0.51, 10.507], [6.193, 7.608, 15.462], [4.129, 7.271, 13.57], [3.985, 4.706, 6.281], [3.472, 9.903, 19.002], [0.884, 2.095, 13.074], [5.349, 4.508, 5.355], [6.988, 3.467, 7.189], [8.399, 3.005, 9.991], [2.038, 1.004, 12.736], [10.188, 5.199, 8.594], [9.614, 4.097, 7.555], [1.07, 3.267, 11.995], [8.946, 6.193, 8.878], [3.477, 3.138, 6.519], [3.735, 9.635, 12.205], [4.702, 2.614, 8.601], [7.296, 3.76, 10.916], [8.686, 7.911, 12.165], [4.335, 2.806, 10.167], [4.295, 1.884, 7.216], [1.636, 4.345, 10.956], [2.595, 9.152, 6.171], [4.532, 5.652, 7.531], [8.241, 4.316, 5.223], [0.747, 9.041, 8.09], [3.085, 3.859, 10.362], [1.048, 7.144, 11.811], [8.095, 7.881, 10.662], [9.144, 9.422, 12.512], [8.18, 1.117, 6.184], [0.695, 7.567, 5.812], [9.844, 1.242, 8.194], [0.072, 10.287, 5.991], [0.232, 5.026, 5.342], [1.916, 10.251, 10.332], [2.716, 5.594, 5.756], [6.854, 4.629, 6.037], [5.634, 1.477, 6.404], [7.288, 1.22, 8.595], [7.801, 3.741, 12.459], [9.772, 1.103, 6.542], [8.874, 0.455, 12.107], [5.046, 8.304, 6.984], [3.22, 8.6, 8.714], [7.458, 7.545, 13.159], [7.677, 6.628, 9.756], [6.85, 6.189, 6.547], [1.75, 8.933, 9.376], [0.929, 5.877, 7.77], [10.278, 2.436, 5.744], [2.886, 0.343, 11.513], [7.044, 1.832, 7.099], [3.916, 3.74, 18.73], [3.038, 3.013, 22.764], [3.042, 4.696, 17.114], [1.79, 6.505, 24.351], [5.893, 4.76, 24.775], [0.937, 4.214, 16.982], [2.489, 9.869, 20.738], [0.643, 4.756, 24.777], [1.79, 3.008, 24.351], [3.708, 1.23, 21.074], [8.288, 3.007, 22.765], [10.139, 7.206, 16.599], [2.887, 2.981, 16.118], [9.701, 8.256, 23.247], [7.04, 3.008, 24.351], [9.409, 3.237, 18.936], [0.435, 4.505, 19.465], [0.645, 8.256, 24.771], [4.452, 8.26, 23.246], [5.567, 10.009, 22.961], [4.494, 6.46, 19.101], [3.063, 3.052, 20.59], [6.131, 10.202, 19.175], [0.645, 1.258, 24.774], [8.287, 6.511, 22.764], [9.328, 1.482, 21.072], [5.643, 2.923, 13.899], [4.127, 7.363, 15.665], [3.086, 4.761, 24.723], [8.538, 6.557, 20.595], [0.316, 6.504, 22.961], [4.323, 8.306, 21.066], [9.498, 8.131, 21.198], [1.834, 7.968, 20.517], [5.266, 8.435, 19.295], [2.332, 6.778, 16.519], [0.318, 3.008, 22.961], [3.036, 10.007, 22.763], [7.388, 2.689, 16.687], [9.702, 4.756, 23.248], [8.494, 0.789, 18.56], [7.143, 4.933, 20.662], [6.683, 1.174, 17.905], [0.88, 0.051, 19.951], [8.337, 1.261, 24.722], [1.788, 10.006, 24.348], [10.413, 1.27, 18.754], [1.814, 4.749, 20.961], [8.799, 8.645, 15.098], [9.702, 1.258, 23.247], [5.894, 1.258, 24.776], [7.038, 6.509, 24.35], [8.221, 3.086, 20.594], [3.087, 8.258, 24.721], [2.996, 6.408, 20.626], [3.086, 1.26, 24.716], [1.418, 2.675, 19.49], [8.334, 4.759, 24.719], [4.452, 4.759, 23.248], [9.607, 4.686, 21.079], [8.337, 8.258, 24.723], [8.286, 10.01, 22.765], [5.662, 4.712, 19.361], [5.566, 3.008, 22.962], [3.037, 6.508, 22.764], [5.895, 8.261, 24.774], [9.989, 6.942, 12.218], [0.314, 10.007, 22.961], [6.542, 2.712, 19.417], [4.454, 1.258, 23.245], [7.04, 10.008, 24.352], [5.566, 6.51, 22.96], [7.421, 0.975, 12.604], [3.413, 10.316, 17.112], [7.045, 7.648, 19.796], [8.166, 4.41, 16.747], [1.006, 7.392, 17.914], [4.504, 8.688, 17.206], [4.421, 5.416, 15.86], [8.155, 9.901, 20.47], [6.76, 5.222, 17.724], [3.895, 1.412, 10.853], [7.412, 2.543, 13.961], [7.28, 10.154, 16.37], [10.26, 9.71, 17.534], [6.991, 9.048, 14.556], [0.695, 1.578, 16.946], [8.761, 8.72, 17.041], [1.952, 5.794, 18.739], [5.865, 5.456, 13.589], [7.693, 4.678, 14.952], [4.386, 4.672, 21.105], [3.263, 9.168, 14.868], [0.811, 2.709, 14.563]]}, "structure_after_r2SCAN": {"cell_angstrom": [10.5, 10.5, 30.0], "elements": "Si O Si O Si O Si Si O O O Si O Si O O O Si O O O O Si O Si O O O O Si O O O O O O Si Si Si Si Si O O O O O Si O O O O O O O O O Si O O O Si Si O O O Si O Si O O Si Si O O Hf Hf O O Hf O Hf O O O O Hf Hf O Hf O Hf O O Hf O O O O O Hf O Hf O O O O Hf O O O O Hf O O Hf O O Hf Hf O O Hf O Hf Hf O Hf O O O Hf O O O Hf O O O O O O Hf Hf O O Te O Te Te O O Sr O O Te O O Te O Te O Sr O O O O", "tags": "0101000011111101111111011001100100101110100001111000001000010100110100101212211221211221122211122111212111112212111122111222121212212212221212221111111111111111111111", "positions_angstrom": [[3.743, 9.258, 7.32], [5.728, 3.256, 10.827], [0.996, 9.025, 6.479], [1.871, 5.656, 11.745], [5.669, 6.847, 7.487], [3.729, 0.395, 7.534], [1.188, 6.043, 6.16], [9.689, 3.949, 5.928], [4.938, 0.634, 17.153], [1.76, 8.029, 12.906], [10.145, 5.908, 19.116], [8.7, 1.481, 9.339], [1.205, 7.7, 10.301], [3.254, 8.461, 13.393], [6.398, 7.084, 8.912], [7.255, 5.297, 10.646], [9.972, 1.287, 12.856], [1.422, 2.571, 16.167], [0.433, 4.519, 9.865], [9.084, 0.43, 10.483], [6.254, 7.351, 15.458], [4.164, 7.11, 13.572], [3.985, 4.706, 6.281], [3.688, 9.46, 19.134], [0.897, 2.015, 13.091], [5.349, 4.508, 5.355], [6.988, 3.467, 7.189], [8.412, 2.941, 10.037], [2.077, 0.966, 12.728], [10.188, 5.199, 8.594], [9.614, 4.097, 7.555], [1.012, 3.218, 12.027], [8.946, 6.193, 8.878], [3.477, 3.138, 6.519], [3.755, 9.548, 12.276], [4.702, 2.614, 8.601], [7.288, 3.7, 10.937], [8.715, 7.821, 12.171], [4.334, 2.722, 10.181], [4.295, 1.884, 7.216], [1.612, 4.261, 10.966], [2.595, 9.152, 6.171], [4.532, 5.652, 7.531], [8.241, 4.316, 5.223], [0.747, 9.041, 8.09], [3.047, 3.722, 10.384], [1.094, 7.073, 11.798], [8.071, 7.83, 10.69], [9.14, 9.341, 12.537], [8.18, 1.117, 6.184], [0.695, 7.567, 5.812], [9.844, 1.242, 8.194], [0.072, 10.287, 5.991], [0.232, 5.026, 5.342], [1.931, 10.19, 10.371], [2.716, 5.594, 5.756], [6.854, 4.629, 6.037], [5.634, 1.477, 6.404], [7.288, 1.22, 8.595], [7.754, 3.664, 12.496], [9.772, 1.103, 6.542], [8.894, 0.369, 12.086], [5.046, 8.304, 6.984], [3.22, 8.6, 8.714], [7.547, 7.378, 13.193], [7.665, 6.589, 9.763], [6.85, 6.189, 6.547], [1.752, 8.903, 9.383], [0.929, 5.877, 7.77], [10.278, 2.436, 5.744], [2.93, 0.255, 11.545], [7.044, 1.832, 7.099], [4.108, 3.351, 18.794], [3.244, 2.574, 22.858], [3.256, 4.371, 17.191], [1.995, 6.066, 24.444], [6.098, 4.32, 24.868], [1.128, 3.919, 17.096], [2.656, 9.454, 20.845], [0.849, 4.317, 24.871], [1.996, 2.568, 24.444], [3.88, 0.806, 21.151], [8.493, 2.567, 22.858], [10.286, 6.871, 16.7], [3.035, 2.71, 16.131], [9.907, 7.816, 23.34], [7.245, 2.568, 24.445], [9.6, 2.819, 19.01], [0.643, 4.082, 19.538], [0.851, 7.817, 24.865], [4.658, 7.82, 23.34], [5.772, 9.57, 23.055], [4.693, 6.037, 19.164], [3.257, 2.631, 20.666], [6.337, 9.76, 19.242], [0.85, 0.818, 24.867], [8.492, 6.071, 22.858], [9.534, 1.051, 21.147], [5.616, 2.75, 13.88], [4.177, 7.11, 15.676], [3.292, 4.322, 24.816], [8.733, 6.126, 20.685], [0.521, 6.065, 23.055], [4.548, 7.859, 21.151], [9.69, 7.696, 21.281], [2.039, 7.546, 20.648], [5.463, 7.998, 19.38], [2.446, 6.462, 16.626], [0.523, 2.568, 23.054], [3.242, 9.568, 22.857], [7.52, 2.291, 16.751], [9.908, 4.316, 23.341], [8.676, 0.362, 18.629], [7.348, 4.501, 20.76], [6.849, 0.78, 18.017], [1.103, -0.363, 19.95], [8.542, 0.822, 24.816], [1.994, 9.567, 24.442], [10.608, 0.863, 18.768], [2.023, 4.324, 21.033], [8.916, 8.313, 15.165], [9.908, 0.819, 23.34], [6.1, 0.818, 24.87], [7.244, 6.069, 24.443], [8.441, 2.658, 20.691], [3.292, 7.818, 24.815], [3.203, 5.994, 20.724], [3.292, 0.82, 24.81], [1.619, 2.257, 19.549], [8.539, 4.32, 24.813], [4.658, 4.32, 23.341], [9.818, 4.252, 21.161], [8.543, 7.819, 24.816], [8.492, 9.57, 22.859], [5.867, 4.288, 19.466], [5.772, 2.569, 23.056], [3.243, 6.069, 22.858], [6.101, 7.821, 24.867], [10.029, 6.873, 12.169], [0.519, 9.567, 23.054], [6.733, 2.293, 19.517], [4.66, 0.818, 23.339], [7.246, 9.569, 24.445], [5.771, 6.07, 23.053], [7.422, 0.898, 12.501], [3.547, 9.958, 17.286], [7.243, 7.212, 19.882], [8.314, 3.987, 16.8], [1.146, 6.994, 18.039], [4.622, 8.341, 17.257], [4.544, 5.179, 15.887], [8.348, 9.477, 20.565], [6.958, 4.8, 17.816], [3.949, 1.296, 10.839], [7.37, 2.363, 13.932], [7.41, 9.804, 16.451], [10.485, 9.426, 17.485], [7.123, 8.814, 14.675], [0.838, 1.31, 16.956], [8.991, 8.404, 17.103], [2.147, 5.431, 18.832], [5.993, 5.323, 13.664], [7.724, 4.349, 15.056], [4.595, 4.239, 21.188], [3.314, 8.956, 14.948], [0.887, 2.561, 14.61]]}, "run_times": ["melt and quench of 2 cells with the learned potential PET-MAD, 64 runs (166 atoms): 2,461 to 4,590 s each on 4 vCPUs (AMD EPYC, Intel Xeon).", "r²SCAN relaxation, 128 runs (166 atoms): 135 to 1,340 s each on 16 vCPUs (AMD EPYC, Intel Xeon).", "HSE06 single point, 3 runs (166 atoms): 553 to 999 s each on 16 vCPUs (AMD EPYC, Intel Xeon)."]}